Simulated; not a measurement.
{"formula": "C17H19ClN2S", "space_group": "Pc", "property": "spin–orbit splittings at the band edges", "method": {"name": "r²SCAN with spin–orbit coupling", "program": "dft", "known_error": "In our tests on 11 semiconductors with no atom heavier than tellurium, r²SCAN's split-off energies were typically 5% under the measured ones (in Carrier and Wei, arXiv:cond-mat/0403409), while its gaps are usually too narrow, and its spin splittings have had only one test against measurement (Sakano et al., arXiv:1205.3005)."}, "notes": ["The bands, and so the gap, were made self-consistent with spin–orbit coupling, with no atom moved.", "Coordinates of k are in the reciprocal axes of the conventional cell.", "The remaining notes are on the crystal's structure and ground state.", "In a crystal of molecules, the gap in r²SCAN+rVV10 was typically 35 to 45% narrower than by G₀W₀ in our tests."], "values": {"r²SCAN_gap_without_the_coupling_eV": 4.31, "r²SCAN_gap_with_the_coupling_eV": 4.31, "valence_top_at": "near k = (0.5, 0.5, −0.25)", "conduction_bottom_at": "zone-boundary point k = (0.5, 0, 0)", "valence_spin_splitting_meV": 1, "conduction_spin_splitting_meV": 0, "conduction_spin_splitting_coefficient_α_eV_Å": "under 0.05"}, "structure": {"cell": {"a": 8.944, "b": 9.21, "c": 11.276, "beta": 123.24}, "sites": [["C", "2a", 0, 0.0246, 0], ["C", "2a", 0.0566, 0.1651, 0.9976], ["C", "2a", 0.0643, 0.0387, 0.6322], ["C", "2a", 0.1659, 0.2419, 0.1217], ["C", "2a", 0.1778, 0.0366, 0.2577], ["C", "2a", 0.2266, 0.1792, 0.2533], ["C", "2a", 0.3347, 0.3479, 0.7825], ["C", "2a", 0.3407, 0.2717, 0.3825], ["C", "2a", 0.3494, 0.3193, 0.9093], ["C", "2a", 0.368, 0.226, 0.5222], ["C", "2a", 0.456, 0.3504, 0.6286], ["C", "2a", 0.4768, 0.318, 0.768], ["C", "2a", 0.5064, 0.2603, 0.0235], ["C", "2a", 0.6329, 0.2588, 0.8821], ["C", "2a", 0.6484, 0.2302, 1.0096], ["C", "2a", 0.6845, 0.3727, 0.5662], ["C", "2a", 0.8675, 0.0508, 0.3641], ["H", "2a", 0.0241, 0.1488, 0.637], ["H", "2a", 0.2011, 0.3533, 0.1157], ["H", "2a", 0.2127, 0.3938, 0.693], ["H", "2a", 0.2251, -0.0158, 0.3585], ["H", "2a", 0.2375, 0.2067, 0.506], ["H", "2a", 0.2385, 0.3453, 0.9193], ["H", "2a", 0.2852, 0.3815, 0.3577], ["H", "2a", 0.3669, 0.4445, 0.5815], ["H", "2a", 0.4475, 0.1266, 0.564], ["H", "2a", 0.5183, 0.2396, 0.123], ["H", "2a", 0.7148, 0.4494, 0.7423], ["H", "2a", 0.7451, 0.2371, 0.8732], ["H", "2a", 0.7727, 0.1867, 0.098], ["H", "2a", 0.7335, 0.0428, 0.3445], ["H", "2a", 0.8806, 0.4233, 0.5319], ["H", "2a", 0.9184, 0.4738, 0.6982], ["H", "2a", 0.8631, 0.0004, 0.2746], ["H", "2a", 0.8974, 0.1662, 0.3667], ["H", "2a", 1.0096, 0.217, 0.8965], ["N", "2a", 0.6294, 0.3899, 0.6529], ["N", "2a", 0.8457, 0.4175, 0.6047], ["S", "2a", 0.5592, 0.2861, 0.4031], ["Cl", "2a", 0.9806, 0.4427, 0.3988]], "relaxed_in": "r²SCAN+rVV10", "starting_structure": "a measured one from the Crystallography Open Database"}, "ground_state": {"method": "r²SCAN+rVV10", "program": "dft", "energy_above_hull_meV_per_atom": 145, "magnetic_order": "none"}, "notes_on_the_results": {"notes": ["Without the coupling, neither edge is a threefold level that lies clear of the other bands, so no split-off energy is given.", "Spins at the valence edge: the band's two branches lie within 1 meV of each other. The edge lies 0.167 Å⁻¹ from the zone-boundary point k = (0.5, 0.5, −0.5), where time reversal makes them meet, and 24 meV higher than the band there. That is more than the splitting, so the edge has been moved by something else, and no linear coefficient describes it.", "Spins at the conduction edge: the band's two branches lie within 1 meV of each other. Near the zone-boundary point k = (0.5, 0, 0) they have no splitting that is linear in k, or one with a coefficient under 0.05 eV Å.", "The remaining notes are on the crystal's structure and ground state.", "Its volume ends 6% smaller than in the measured structure from which it began. The calculation leaves out thermal and zero-point expansion."]}, "run_times": {"this_property": ["r²SCAN single point, 2 runs (80 atoms): 14 s (18 k-points) and 39 s (48 k-points) on 16 vCPUs.", "r²SCAN single point with band energies, 2 runs (80 atoms, 18 k-points): 25 s (bands at 15 k-points) and 54 s (bands at 60 k-points) on 16 vCPUs (AMD EPYC).", "r²SCAN+SOC single point with band energies (80 atoms, 18 k-points, with a search for the band edges over many further k-points): 2.8 min on 16 vCPUs (AMD EPYC).", "Together these used 79 vCPU-minutes."]}}